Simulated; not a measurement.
{"formula": "Ag2Sn2Te3", "space_group": "P2_1/c", "property": "relaxed structure and formation energy", "method": {"name": "r²SCAN+rVV10", "program": "dft", "known_error": "On compounds with a large volume per atom in our tests, it missed measured formation enthalpies by 0.06 eV per atom and volumes by 1.7% on average. Its competing phases and elements may have used any of our builds. Put on one zero, their energies agreed within 0.13 meV per atom in nine of ten, but about one magnetic run in fifty ended in another state."}, "notes": ["A learned potential took the relaxation's first steps, and DFT finished it. No distortion of lower symmetry was looked for, except any that an order of spins or orbitals brings, so the crystal may be unstable against one.", "The values with spin–orbit coupling rest on a further run, with no atom moved. All the others leave it out.", "The hull is built from a list of measured and predicted phases of these elements, in the same method. Most of those were relaxed by a learned potential and then loosely by DFT, which in a few left the potential's cell as it was.", "In our tests the cohesive energies of 22 transition metals missed by 0.4 eV per atom on average, and a compound carries its elements' errors in proportion.", "The states at the Fermi level are averaged over about 0.1 eV.", "A label such as Te1 counts that element's sites, in the structure's order.", "The formation energy is relative to fcc Ag, grey Sn and trigonal Te.", "Our list of phases has no other structure of this formula, so none was compared.", "r²SCAN+rVV10 puts Cu's and Ag's filled d levels too high, so such a compound's gap is typically 0.6 to 1.1 eV too narrow, and can close."], "values": {"formation_energy_eV_per_atom": -0.097, "energy_above_hull_meV_per_atom": 103, "cohesive_energy_eV_per_atom": 3.07, "band_gap_eV": 0.0, "states_at_fermi_level_per_eV_per_atom": 0.05, "unenhanced_sommerfeld_coefficient_mJ_per_K2_per_mol_of_atoms": 0.12, "density_g_per_cm3": 6.85, "volume_Å3_per_atom": 28.95, "magnetic_order": "none", "formation_energy_with_spin_orbit_eV_per_atom": -0.088, "band_gap_with_spin_orbit_eV": 0.0, "states_at_fermi_level_with_spin_orbit_per_eV_per_atom": 0.06, "dimensions_of_bonding": 3, "is_polar": false, "nearest_neighbours_Å": {"Ag–Te": 2.77, "Sn–Te": 3.02}, "neighbours": {"Ag": "4 Te at 2.77 to 2.99 Å, 1 Ag at 2.81 Å and 1 Sn at 3.16 Å [AgTe₄, with angles of 89 to 123°]", "Sn": "4 Te (2 at 3.02, 1 at 3.05 and 1 at 3.21 Å) and 1 Ag at 3.16 Å [SnTe₄, all to one side, with angles of 81 to 137°]", "Te1": "2 Ag at 2.99 Å and 4 Sn (2 at 3.05 and 2 at 3.21 Å)", "Te2": "3 Ag (1 at 2.77, 1 at 2.83 and 1 at 2.92 Å) and 2 Sn at 3.02 Å"}, "lowest_mixture_of_other_formulas": [{"formula": "AgSnTe2", "space_group": "R-3m", "share_of_atoms": 0.571, "formation_energy_eV_per_atom": -0.208, "structure_is_by_analogy": true}, {"formula": "SnTe", "space_group": "Fm-3m", "share_of_atoms": 0.286, "formation_energy_eV_per_atom": -0.283, "structure_is_from": "the Materials Project"}, {"formula": "Ag", "share_of_atoms": 0.143}], "energy_above_that_mixture_meV_per_atom": 103}, "structure": {"cell": {"a": 6.753, "b": 8.701, "c": 7.763, "beta": 117.31}, "sites": [["Ag", "4e", 0.4363, 0.1338, 0.0632], ["Sn", "4e", 0.1346, 0.6799, 0.875], ["Te", "2a", 0, 0, 0], ["Te", "4e", 0.3095, 0.0868, 0.6527]], "relaxed_in": "r²SCAN+rVV10", "before_relaxation": {"source": "a calculated one from the Alexandria database", "space_group": "P2_1/c", "cell": {"a": 6.86, "b": 8.601, "c": 8.036, "beta": 116.54}, "sites": [["Ag", "4e", 0.4274, 0.1366, 0.0593], ["Sn", "4e", 0.1366, 0.678, 0.8739], ["Te", "2a", 0, 0, 0], ["Te", "4e", 0.3098, 0.0816, 0.6626]]}}, "notes_on_the_results": {"notes": ["Through its 4 Te, Ag shares edges with 1 Ag and 2 Sn, and corners with 5 Ag (Ag–Te–Ag 100 to 180°) and 6 Sn. Through its 4 Te, Sn shares edges with 2 Ag and 1 Sn, and corners with 6 Ag and 6 Sn (Sn–Te–Sn 81 to 180°).", "No lower state came from starting with parallel spins.", "It has no gap, as the valence and conduction bands overlap, by at least 0.51 eV.", "With spin–orbit coupling it has no gap, as the valence and conduction bands overlap by at least 0.56 eV. Without it there is none, as they overlap by at least 0.51 eV. The two overlaps come from different k-points, so a change in them needn't all be the coupling's."]}, "run_times": {"relaxation_and_ground_state": ["The learned potential PET-MAD, first guess at the structure, which DFT may not use (14 atoms): 11 s on 4 vCPUs (Intel Xeon).", "r²SCAN+rVV10 single point, 3 runs (14 atoms): from 23 s (220 k-points) to 47 s (24 k-points, spin-polarised) on 4 vCPUs, summing to 1.8 min.", "r²SCAN+rVV10 single point, 2 runs (14 atoms, 80 k-points, light settings): 8 s (spin-polarised) and 15 s on 16 vCPUs.", "r²SCAN+rVV10 relaxation (14 atoms, 120 k-points, 7 steps): 23 s on 16 vCPUs (AMD EPYC).", "r²SCAN+rVV10 single point with band energies (14 atoms, 120 k-points, bands at 196 k-points): 27 s on 16 vCPUs (AMD EPYC).", "r²SCAN+rVV10 single point with band energies, 2 runs (14 atoms, 120 k-points): 19 s (bands at 11 k-points) and 33 s (bands at 21 k-points) on 4 vCPUs.", "r²SCAN+rVV10 single point with density of states (14 atoms, 48 k-points, 384-point k-mesh for the density of states): 3 s on one H100 GPU.", "r²SCAN+rVV10+SOC single point with density of states (14 atoms, 48 k-points, 384-point k-mesh for the density of states): 65 s on 16 vCPUs (AMD EPYC).", "r²SCAN+rVV10+SOC single point with band energies (14 atoms, 48 k-points, bands at 12 k-points): 80 s on 4 vCPUs (Intel Xeon 6975P-C).", "Together these used 54 vCPU-minutes and 3 s of an H100."]}}